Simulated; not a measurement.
{"series": "Capture at the levels of Hf_Si–v_O in α-quartz SiO₂", "what_changes": "the charge", "about": "These values are gathered from the members' own records, and the series may have further members that aren't given here. A pair of members is compared in the methods that have both. The methods disagree on it if two put it in opposite orders, each by more than any stated margin, and it's otherwise too close to tell if one is within that margin. Signs are counted likewise. A percentage is null where the mean size is within the margin. Agreement between methods doesn't show that they're right.", "quantities": [{"quantity": "the level above the valence band, in eV", "methods_and_checks": ["DFT, in supercells of 120 to 224 sites, with the screened hybrid HSE06, r²SCAN with 1/ε∞ of exact exchange (DD-r²SCAN), the middle-range hybrid HISS and plain r²SCAN. Each has its own band edges and its own curves, along the line between the two charges' minima. A small v is a vacancy. HSE06's levels passed their lab check, missing 55 measured ones, mostly in Si, Ge and GaN, by 0.13 eV on average (10% of the gap), while HISS's and r²SCAN's failed it. HSE06's differences within a host missed by 0.14 eV, nearly their own mean size, its only three in oxides were about 0.4 eV too shallow, and no gate oxide or silicon nitride was checked."], "members": [{"member": "(+1/0)", "note": "+1 is never the stable charge. Its own record has further notes.", "HSE06": 2.54, "DD-r²SCAN": 4.28, "HISS": 3.23, "r²SCAN": 1.79}, {"member": "(0/-1)", "note": "Its own record has further notes. The search for starts, in HSE06 or r²SCAN, met a state well under its own lowest Hf_Si–v_O(-1), at this charge or another, in which the host had rearranged further or another defect had formed. That state wasn't taken as a start.", "HSE06": 7.07, "DD-r²SCAN": 8.79, "HISS": 7.84, "r²SCAN": 6.14}], "agreement": {"margin": 0.03, "all methods": {"on_each_member's_sign": {"agree": 2, "disagree": 0}, "on_each_pair's_order": {"disagree": 0}}, "DD-r²SCAN against HSE06": {"on_each_member's_sign": {"agree": 2, "disagree": 0}, "on_each_pair's_order": {"disagree": 0}, "mean_difference": 1.73, "mean_absolute_difference_as_percent_of_the_mean_size": 36.0, "mean_absolute_difference_in_changes_between_members_as_percent_of_their_mean_size": 0.4}, "HISS against HSE06": {"on_each_member's_sign": {"agree": 2, "disagree": 0}, "on_each_pair's_order": {"disagree": 0}, "mean_difference": 0.73, "mean_absolute_difference_as_percent_of_the_mean_size": 15.2, "mean_absolute_difference_in_changes_between_members_as_percent_of_their_mean_size": 1.8}, "r²SCAN against HSE06": {"on_each_member's_sign": {"agree": 2, "disagree": 0}, "on_each_pair's_order": {"disagree": 0}, "mean_difference": -0.84, "mean_absolute_difference_as_percent_of_the_mean_size": 17.5, "mean_absolute_difference_in_changes_between_members_as_percent_of_their_mean_size": 4.0}}}, {"quantity": "the mean of the two charges' relaxation energies, in eV", "methods_and_checks": ["DFT, in supercells of 120 to 224 sites, with the screened hybrid HSE06, r²SCAN with 1/ε∞ of exact exchange (DD-r²SCAN), the middle-range hybrid HISS and plain r²SCAN. Each has its own band edges and its own curves, along the line between the two charges' minima. A small v is a vacancy. These missed their lab check: 20 in HSE06, mostly in GaN, were too large by 0.17 eV on average (53% of their mean), as an offset and not a factor, though changes within a host were good to 28%."], "members": [{"member": "(+1/0)", "note": "+1 is never the stable charge. Its own record has further notes.", "HSE06": 1.52, "DD-r²SCAN": 1.62, "HISS": 1.62, "r²SCAN": 1.45}, {"member": "(0/-1)", "note": "Its own record has further notes.", "HSE06": 1.03, "DD-r²SCAN": 1.09, "HISS": 1.08}]}, {"quantity": "the classical barrier to capturing an electron, in eV, where the level is in the gap and the curves give one under 2.5", "methods_and_checks": ["DFT, in supercells of 120 to 224 sites, with the screened hybrid HSE06, r²SCAN with 1/ε∞ of exact exchange (DD-r²SCAN), the middle-range hybrid HISS and plain r²SCAN. Each has its own band edges and its own curves, along the line between the two charges' minima. A small v is a vacancy. These missed their lab check: half of 16 in HSE06 were 0.12 to 2.3 eV where the measured activation energy is under 0.09, so a high one doesn't show that the real capture is slow."], "members": [{"member": "(+1/0)", "note": "+1 is never the stable charge. Its own record has further notes. HSE06's is over 2.5. r²SCAN's rests on an extended curve."}, {"member": "(0/-1)", "note": "Its own record has further notes. DD-r²SCAN's and HISS's rest on an extended curve.", "HSE06": 0.02, "HISS": 0.0, "r²SCAN": 0.07}]}]}